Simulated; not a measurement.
{"property": "the formation energy and dipole of a step, from a vicinal face", "crystal": "bcc Mo", "terrace": "(211)", "step": "the step along [0-11] (that of faces tilted towards (100))", "vicinal_face": "(311)", "PBEsol_sizes_ang": {"terraces' width": 7.22, "step's period": 4.42, "step's height": 1.28}, "series": ["The step along [0-11] (that of faces tilted towards (100)) on Mo(211), by the terraces' width", "The step along [0-11] (that of faces tilted towards (100)) between (211) terraces, on the (311) faces of bcc crystals, by the crystal"], "method": "Plane-wave PAW DFT in VASP 6.6.1, in r²SCAN+rVV10, PBEsol, RPBE and LDA, with the dataset Mo_pv (made for PBE), a cutoff of 400 eV and 0.3 eV of first-order Methfessel–Paxton smearing, from which the energies are extrapolated to none. In rVV10, b is 11.95. PBEsol relaxed the atoms, keeping their symmetry, until no force passed 0.009 eV/Å, with rough real-space projectors and 24 k-points in the whole zone. Each method's energy is a single point on that structure, stretched to the method's own bulk lattice, on 128 k-points in PBEsol and as dense a mesh in the others. Each slab's energy includes a small correction for the truncation of its Ewald sum. The runs have no spin. There is no spin–orbit, zero-point or thermal term. No reconstruction was tried, though some real faces and edges have one.", "definitions": "A vicinal face is a regular staircase of terraces and steps, each one layer high. The step's energy is the face's energy less that of its terraces, for each period or length of step, so it includes the steps' interaction at this spacing. The terraces' part is read from a straight line through the energies of relaxed flat slabs of 6 to 20 layers, whose single points have 910 k-points, at as many Mo atoms for the area projected on the terrace. That fit, and the mean that gives the terrace's work function, weight the thicker slabs more. No rotation maps this terrace onto itself, so of two steps that descend opposite ways along its mirror line, only the sum of the energies is free of convention. Each one's own depends on our counting the terraces' area by perpendicular projection. The dipole is the fall in the work function from the flat terrace's, times the face's area for each period of step and the vacuum's permittivity, and is positive with its positive end outward. Each slab was cut from the bulk crystal with a centre of inversion, so that its two faces are alike, and no atom is held. Lengths are in Å, and atoms are listed from the outermost in. Neighbours are those within 3.25 Å as cut. An atom's move and the mean change in its distances to them are from the slab as cut. Its d centre is the mean energy of its filled d states, relative to the Fermi level.", "known_errors": "This method missed our check against 13 measured step energies, some of which are free energies at high temperature. r²SCAN+rVV10's median error was 17% (PBEsol 11%, LDA 14%, RPBE 41%), within our mark of 20%, but only 61% of clearly different pairs came in the right order, where we asked for 80%. Its eight values on Cu, Ag, Pt and Pb were all within 20%, and two on TiN(100) within 31%. On Nb(110) it was five times the measured value, whose surface probably held oxygen. Its dipoles were 28% under the measured one on Cu(111), and 76% under on Pt(111). In PBEsol tests, steps' energies on Cu(111), Cu(100), Ru(0001), Mo(110) and Ir(111) stayed within ±1.5% in slabs 16 to 24 Å thick. Al's were up to 17% higher at 18 Å than at 24 Å with a denser k-mesh and wider smearing, and their dipoles were up to 3.5 times as large, or of the other sign. From 24 to 36 Å, four of Al's then stayed within ±3%, though their dipoles still moved by 10 to 28%. One on Ir(110) varied by ±9% from 18 to 30 Å, one on Pb(100) by ±10% from 18 to 24 Å, and one on Pb(111) by ±13% from 18 to 36 Å. On wide terraces of Cu and Ag, a k-mesh 1.7 times as dense each way moved them by 1 to 3%. Relaxing in each method moved those on Cu, Ru, Mo and TiN(100) by at most 0.5%. None of 13 steps found a lower structure when shaken in a cell twice as long.", "step_energy_meV_per_period": {"r²SCAN+rVV10": 476, "PBEsol": 445, "RPBE": 397, "LDA": 457}, "step_energy_meV_per_ang": {"r²SCAN+rVV10": 106.8, "PBEsol": 100.6, "RPBE": 88.4, "LDA": 103.8}, "agreement": "The methods agree on its sign, and their range is 18% of their mean.", "changes_in_PBEsol's_energy_per_period_in_numerical_checks": {"a slab about 13 Å thick in place of 18": "+12 meV (3%)", "a k-mesh about 1.25 times as coarse each way": "+0 meV (0%)", "the two flat slabs of the nearest thicknesses in place of the line through all": "-13 meV (3%)"}, "trial_with_spin": "In r²SCAN+rVV10, on the relaxation's k-mesh and begun with 1 μB on each transition-metal atom, the thinner slab kept no moment over 0.05 μB.", "vicinal_face's_surface_energy_J_per_m2": {"r²SCAN+rVV10": 3.67, "PBEsol": 3.452, "RPBE": 2.896, "LDA": 3.557}, "vicinal_face's_work_function_eV": {"r²SCAN+rVV10": 3.98, "PBEsol": 3.99, "RPBE": 3.72, "LDA": 4.21}, "step_dipole_debye_per_period": {"r²SCAN+rVV10": 0.187, "PBEsol": 0.161, "RPBE": 0.174, "LDA": 0.15}, "change_in_PBEsol's_dipole_on_the_thinner_slab": "+0.010 debye (6%)", "in_PBEsol": {"missing_neighbours_per_period_beyond_the_terraces'": 0.67, "estimate_from_the_terrace's_energy_and_square_roots_of_neighbour_counts_meV_per_period": 215, "fall_in_the_step's_energy_by_relaxation_meV_per_period": 66, "slab": {"face": "(311)", "atoms": {"Mo": 38}, "thickness_in_the_terrace's_layers": 14.3, "cell_ang": [[4.424, 0.0, 0.0], [2.212, 7.336, 0.0], [0.0, 0.0, 29.4]], "upper_face's_atoms_that_lack_neighbours": ["Mo at 4.42 5.32 23.20; 7 neighbours; moved by +0.00 -0.02 -0.22; bonds -3.7%; d centre -2.07 eV", "Mo at 4.42 2.75 22.79; 8 neighbours; moved by +0.00 +0.09 -0.16; bonds -3.2%; d centre -2.26 eV", "Mo at 0.00 0.07 22.37; 10 neighbours; moved by +0.00 +0.07 -0.11; bonds -1.4%; d centre -2.14 eV", "Mo at 2.21 4.71 22.03; 12 neighbours; moved by +0.00 +0.04 +0.02; bonds -1.1%; d centre -2.63 eV", "Mo at 2.21 2.04 21.59; 12 neighbours; moved by +0.00 +0.04 +0.05; bonds -0.5%; d centre -2.52 eV", "Mo at 4.42 6.67 21.12; 13 neighbours; moved by +0.00 +0.00 +0.05; bonds -0.5%; d centre -2.85 eV"]}}, "terrace's_surface_energy_J_per_m2": {"r²SCAN+rVV10": 3.491, "PBEsol": 3.283, "RPBE": 2.747, "LDA": 3.381}, "terrace's_work_function_eV": {"r²SCAN+rVV10": 4.19, "PBEsol": 4.18, "RPBE": 3.92, "LDA": 4.39}, "bulk_lattices_ang": {"r²SCAN+rVV10": {"a": 3.149}, "PBEsol": {"a": 3.128}, "RPBE": {"a": 3.174}, "LDA": {"a": 3.113}}, "run_times": ["r²SCAN+rVV10 fit of a bulk lattice, in VASP (1 atoms): 108 s on 16 vCPUs (AMD EPYC).", "PBEsol fit of a bulk lattice, in VASP (1 atoms): 34 s on 16 vCPUs (AMD EPYC).", "RPBE fit of a bulk lattice, in VASP (1 atoms): 27 s on 16 vCPUs (Intel Xeon).", "LDA fit of a bulk lattice, in VASP (1 atoms): 26 s on 16 vCPUs (Intel Xeon).", "PBEsol relaxation of a slab, in VASP (38 atoms): 661 s on 32 vCPUs (AMD EPYC).", "r²SCAN+rVV10 single point of a slab, in VASP (38 atoms): 2,174 s on 32 vCPUs (AMD EPYC).", "PBEsol relaxation of a slab, in VASP, 16 runs (6 to 27 atoms): 292 to 5,462 s each on 16 vCPUs (AMD EPYC, Intel Xeon).", "r²SCAN+rVV10 single point of a slab, in VASP, 16 runs (6 to 27 atoms): 538 to 6,709 s each on 16 vCPUs (AMD EPYC).", "PBEsol single point of a slab, in VASP, 2 runs (38 atoms): 677 to 1,844 s each on 32 vCPUs (AMD EPYC).", "PBEsol single point of a slab, in VASP, 19 runs (6 to 27 atoms): 242 to 5,190 s each on 16 vCPUs (AMD EPYC).", "RPBE single point of a slab, in VASP (38 atoms): 1,582 s on 32 vCPUs (AMD EPYC).", "RPBE single point of a slab, in VASP, 16 runs (6 to 20 atoms): 222 to 4,113 s each on 16 vCPUs (AMD EPYC).", "LDA single point of a slab, in VASP (38 atoms): 1,202 s on 32 vCPUs (AMD EPYC).", "LDA single point of a slab, in VASP, 18 runs (6 to 20 atoms): 207 to 3,438 s each on 16 vCPUs (AMD EPYC, Intel Xeon)."]}